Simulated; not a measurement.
{"formula": "NaPtIO6", "space_group": "P-31c", "property": "orbital make-up of the electronic states", "method": {"name": "r²SCAN, with Löwdin's projections of the states", "program": "our DFT code", "known_error": "In our tests on 61 crystals, our DFT code and VASP agreed within 0.05 eV on a centre and 1 point on a share nine times in ten, but another choice of orbitals often changes a share by 10 to 60% of itself, and typically moves a centre by 0.1 eV, or by 0.3 for an early metal's d and 0.7 for a metal's p."}, "notes": ["Our DFT code projects the states on free atoms' orbitals, made orthogonal by Löwdin's method, and our own script averages over energy, so counts and shares are approximate.", "A shell's centre is the mean energy of the middle 80% of its filled states, over all its element's atoms, and its marks are the means around their 10% and 90% points. Its count includes its share of the bonds, so a formally empty shell has one too.", "What a shell has below the lowest energy that is counted, as in the 2s bands of N, O and F, is left out, so its count can be short.", "Energies are from the valence-band top, and states are counted down to −12 eV. A shell may have gaps between its marks, so its centre is a mean and needn't be a level. Weight in a distant band can pull a mark far out, and the centre too.", "The shares of the highest filled and the lowest empty state are means over any states that are degenerate with them. Those within 0.3 eV can differ, since a flatter band nearby can outweigh that state.", "The rest of the states lies in shells that aren't named, such as most elements' outer s, or in no orbital, as between the atoms. Most metals' empty p shells aren't projected on, so their neighbours' counts and shares take in part of that weight.", "These states are calculated without spin–orbit coupling, which would split I 5p and Pt 5d.", "The remaining notes are on the crystal's structure and ground state.", "In our tests on compounds of Rh, Ir, Pd, Pt or Au with oxygen or a halogen, the gap in r²SCAN was typically 30 to 50% narrower than HSE06's, which may itself be too wide."], "structure": {"cell": {"a": 5.169, "c": 10.176}, "sites": [["Na", "2b", 0, 0, 0], ["Pt", "2c", "1/3", "2/3", 0.25], ["I", "2d", "2/3", "1/3", 0.25], ["O", "12i", 0.0144, 0.3718, 0.6459]], "relaxed_in": "r²SCAN", "starting_structure": "a calculated one from the Alexandria database"}, "values": {"filled_shells": {"Pt 5d": {"electrons_per_atom": 7.6, "centre_eV": -3.48, "lower_mark_eV": -6.8, "upper_mark_eV": -0.2}, "I 5p": {"electrons_per_atom": 1.5, "centre_eV": -6.77, "lower_mark_eV": -7.6, "upper_mark_eV": -3.3}, "O 2p": {"electrons_per_atom": 4.9, "centre_eV": -3.26, "lower_mark_eV": -6.7, "upper_mark_eV": -0.8}}, "shares_within_0.3_eV_of_the_valence_band_top_percent": {"O 2p": 61, "Pt 5d": 36, "I 5p": 1, "the rest": 2}, "shares_within_0.3_eV_of_the_conduction_band_bottom_percent": {"O 2p": 44, "Pt 5d": 33, "I 5p": 4, "the rest": 18}, "shares_of_the_highest_filled_state_percent": {"O 2p": 64, "Pt 5d": 34, "I 5p": 1, "the rest": 1}, "shares_of_the_lowest_empty_state_percent": {"O 2p": 42, "Pt 5d": 36, "I 5p": 5, "the rest": 16}}, "ground_state": {"method": "r²SCAN", "program": "our DFT code", "energy_above_hull_meV_per_atom": 0, "magnetic_order": "none"}, "run_times": {"this_property": ["Our DFT code, r²SCAN single point with density of states (18 atoms, 108 k-points, 1,014-point k-mesh for the density of states): 22 s on 16 vCPUs (Intel Xeon)."]}}